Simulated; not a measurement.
{"formula": "Y5ScSe6", "space_group": "C2/m", "property": "band gap", "method": {"name": "HSE06, without phonons or spin–orbit coupling", "program": "dft", "known_error": "In our tests HSE06 closed several narrow gaps, of up to 0.3 eV, and an optical one of 0.75 eV. A zero can also be false where the real crystal has a lower symmetry."}, "notes": ["The calculation keeps the crystal's symmetry, so it could miss a gap that needs orbitals or charges to order, or atoms to pair."], "values": {"band_gap_eV": 0.0}, "structure": {"cell": {"a": 6.986, "b": 12.141, "c": 7.005, "beta": 109.59}, "sites": [["Y", "2a", 0, 0, 0], ["Y", "4g", 0, 0.3284, 0], ["Y", "4h", 0, 0.1666, 0.5], ["Sc", "2d", 0, 0.5, 0.5], ["Se", "4i", 0.2584, 0, 0.7478], ["Se", "8j", 0.2431, 0.338, 0.7433]], "relaxed_in": "r²SCAN", "starting_structure": "a calculated one from the Alexandria database"}, "ground_state": {"method": "r²SCAN", "program": "dft", "energy_above_hull_meV_per_atom": 13, "band_gap_eV": 0.0, "magnetic_order": "none"}, "run_times": {"this_property": ["HSE06 single point with band energies (12 atoms, 4×4×4 k-mesh, bands at 9 k-points): 41 s on 16 vCPUs (AMD EPYC)."]}}